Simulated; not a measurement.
{"formula": "HfAuZn2", "space_group": "Cmcm", "property": "relaxed structure and formation energy", "method": {"name": "r²SCAN", "program": "our DFT code", "known_error": "On alloys and other crystals with few anions or none in our tests, it missed measured formation enthalpies by 0.05 eV per atom and volumes by 1.5% on average. Its competing phases and elements may have used any of our builds. Put on one zero, their energies agreed within 0.13 meV per atom in nine of ten, but about one magnetic run in fifty ended in another state."}, "notes": ["A learned potential took the relaxation's first steps, and DFT finished it. No distortion of lower symmetry was looked for, except any that an order of spins or orbitals brings, so the crystal may be unstable against one.", "The values with spin–orbit coupling rest on a further run, with no atom moved. All the others leave it out. In our tests on six compounds, our DFT code and VASP differed by 0.01 eV per atom on average in the coupling's effect on the formation energy.", "The hull is built from a list of measured and predicted phases of these elements, in the same method. Most of those were relaxed by a learned potential and then loosely by DFT, which in a few left the potential's cell as it was.", "In our tests the cohesive energies of 22 transition metals missed by 0.4 eV per atom on average, and a compound carries its elements' errors in proportion.", "The states at the Fermi level are averaged over about 0.1 eV.", "A label such as Zn1 counts that element's sites, in the structure's order.", "The formation energy is relative to hcp Hf, fcc Au and hcp Zn.", "Our list of phases has no other structure of this formula, so none was compared."], "structure": {"cell": {"a": 3.11, "b": 19.979, "c": 4.334}, "sites": [["Hf", "4c", 0, 0.0947, 0.25], ["Au", "4c", 0, 0.3425, 0.25], ["Zn", "4c", 0, 0.4716, 0.25], ["Zn", "4c", 0, 0.7313, 0.25]], "relaxed_in": "r²SCAN", "before_relaxation": {"source": "a calculated one from the Alexandria database", "space_group": "Cmcm", "cell": {"a": 3.115, "b": 20.238, "c": 4.384}, "sites": [["Hf", "4c", 0, 0.095, 0.25], ["Au", "4c", 0, 0.3432, 0.25], ["Zn", "4c", 0, 0.4719, 0.25], ["Zn", "4c", 0, 0.7311, 0.25]]}}, "values": {"formation_energy_eV_per_atom": -0.334, "energy_above_hull_meV_per_atom": 35, "cohesive_energy_eV_per_atom": 3.52, "band_gap_eV": 0.0, "states_at_fermi_level_per_eV_per_atom": 0.57, "unenhanced_sommerfeld_coefficient_mJ_per_K2_per_mol_of_atoms": 1.35, "density_g_per_cm3": 12.49, "volume_Å3_per_atom": 16.83, "magnetic_order": "none", "formation_energy_with_spin_orbit_eV_per_atom": -0.352, "band_gap_with_spin_orbit_eV": 0.0, "states_at_fermi_level_with_spin_orbit_per_eV_per_atom": 0.57, "dimensions_of_bonding": 3, "is_polar": false, "nearest_neighbours_Å": {"Zn–Zn": 2.45, "Au–Zn": 2.58, "Hf–Zn": 2.91}, "neighbours": {"Hf": "8 Zn (2 at 2.91, 4 at 2.98 and 2 at 3.14 Å), 4 Au at 2.95 Å and 2 Hf at 3.11 Å", "Au": "5 Zn (1 at 2.58, 2 at 2.62 and 2 at 2.71 Å), 4 Hf at 2.95 Å and 2 Au at 3.11 Å", "Zn1": "4 Zn (2 at 2.45 and 2 at 3.11 Å), 1 Au at 2.58 Å and 6 Hf (2 at 2.91 and 4 at 2.98 Å)", "Zn2": "4 Au (2 at 2.62 and 2 at 2.71 Å), 6 Zn (4 at 2.77 and 2 at 3.11 Å) and 2 Hf at 3.14 Å [anticuboctahedron]"}, "lowest_mixture_of_other_formulas": [{"formula": "HfAuZn", "space_group": "P-62m", "share_of_atoms": 0.673, "formation_energy_eV_per_atom": -0.469, "structure_is_from": "OQMD"}, {"formula": "Hf5Zn39", "space_group": "C2/m", "share_of_atoms": 0.225, "formation_energy_eV_per_atom": -0.155, "structure_is_by_analogy": true}, {"formula": "AuZn3", "space_group": "Pm-3n", "share_of_atoms": 0.102, "formation_energy_eV_per_atom": -0.18, "structure_is_from": "the Materials Project"}], "energy_above_that_mixture_meV_per_atom": 35}, "notes_on_the_results": {"notes": ["No lower state came from starting with parallel or opposed spins."]}, "run_times": {"relaxation_and_ground_state": ["The learned potential PET-MAD, first guess at the structure, which DFT may not use (8 atoms): 7 s on 4 vCPUs (AMD EPYC).", "Our DFT code, r²SCAN single point, 9 runs (8 atoms): from 14 s (336 k-points, light settings) to 49 s (336 k-points, spin-polarised, light settings) on 4 vCPUs (Intel Xeon), summing to 3.8 min.", "Our DFT code, r²SCAN single point, 4 runs (16 atoms, spin-polarised, light settings): from 20 s (168 k-points) to 44 s (192 k-points) on 16 vCPUs (Intel Xeon), summing to 2.3 min.", "Our DFT code, r²SCAN relaxation (8 atoms, 384 k-points, 5 steps): 12 s on 16 vCPUs (Intel Xeon).", "Our DFT code, r²SCAN single point with band energies (8 atoms, 450 k-points, bands at 346 k-points): 13 s on 16 vCPUs (Intel Xeon).", "Our DFT code, r²SCAN single point with density of states (8 atoms, 200 k-points, 1,600-point k-mesh for the density of states): 11 s on 16 vCPUs (Intel Xeon).", "Our DFT code, r²SCAN+SOC single point with density of states (8 atoms, 200 k-points, 1,600-point k-mesh for the density of states): 43 s on 16 vCPUs (Intel Xeon).", "Together these used 73 vCPU-minutes."]}}